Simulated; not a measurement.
{"step": "AlH3Br* → AlH2Br* + H*", "face": "W(110)", "about": "Part of a network of reactions for the thermal atomic layer deposition of W on itself. The slab was cut from the crystal at rev-vdW-DF2's lattice (a = 3.172 Å), and is 6.7 Å thick, with its lowest 50% of atoms held. In rev-vdW-DF2's tests of this slab with Cl, CO and an adatom, a finer k-mesh than the energies' moved an energy of adsorption by up to 0.04 eV (2.1%), a wider cell (where the site was the same) by 0.010 eV (0.5%), and more held layers by 0.02 eV (0.8%), where the percentages are of those energies' mean size.", "method": "Plane-wave PAW DFT in our DFT code. rev-vdW-DF2 made the structures and vibrations, from starts that learned potentials proposed, and r²SCAN+rVV10, optB88-vdW and RPBE are single points on those structures. optB88-vdW is close kin to rev-vdW-DF2, so their agreement shows little, and RPBE has no dispersion, so it binds large fragments too weakly. A star marks what is adsorbed. Each fragment is alone in its cell on a clean face, where a film that grows is crowded and rough. Energies are electronic, with no zero-point energy unless they say so. The slab is W64, with its lowest 32 atoms held, in a cell of 1.14 nm² by 25 Å, with a dipole correction. Its k-mesh is 3×3 for structures and 3×3 for energies, which are extrapolated from a Gaussian smearing of 0.2 eV. Each energy had a search for lower electronic states. rev-vdW-DF2's also tested for a magnet, and the other methods have spin only where it found one. Wavenumbers are with the slab held still, so by the reduced mass the stretch of a bond to one of its atoms is too low, by up to about half where that atom is much the lighter. Reactants and products are each at their lowest found, and apart, from runs that aren't among those timed here. Atoms count as bonded within 1.22 times the sum of their covalent radii plus 0.1 Å, and hollows of different stacking aren't told apart.", "search": "The learned potential PET-MAD began 18 scans and 40 guesses with the bonds half made, and refined the lowest, which it also tried at 24 other places. Another learned potential climbed from 32 copies of the lowest tops. DFT tried 2 of the lowest paths, and a lower one may exist. Moves between sites and conformers are taken to be faster than the step. One calculator jumped between all these structures, which is the likely cause of any warning on its trajectory's energy.", "known_errors": ["Against 15 barriers of small molecules on Ru, Rh, Ir and NiAl, derived from measurements (three are those of functionals that match molecular beams, one of them RPBE), the mean absolute error was 0.41 eV (46% of the mean size) in rev-vdW-DF2, 0.50 (55%) in r²SCAN+rVV10, 0.35 (39%) in optB88-vdW and 0.16 (18%) in RPBE. On average rev-vdW-DF2 put the 7 from the gas 0.56 eV (77%) too low, the 5 splittings on the surface 0.29 eV (31%) too low and the 3 recombinations 0.28 eV (22%) too high. In rev-vdW-DF2, 29 differences between them of over 0.2 eV (0.87 on average) were 58% off, and 86% had the right sign. So rev-vdW-DF2 missed our pass mark (0.2 eV and 25%, with differences under 50% off and 85% right in sign). RPBE met it. Trends between faces are barely tested. No measured case had a halogen, a precursor or a large ligand, or was on Mo or a silicide.", "In all 26 whole reactions that were checked against tabulated enthalpies (of metal halides, carbonyls and RuO₄), all four methods put the way from the gaseous precursor to the film too far uphill, by a mean 1.6 to 1.9 eV a molecule (47% to 57% of the mean size). Their spread doesn't show this error, and how it's shared among the steps is unknown.", "A random 162 steps were searched again on PET-MAD alone, about three times as hard and from another seed. In rev-vdW-DF2 its top was over 0.1 eV lower (about 14% of a typical barrier) in 24, and that much higher in 11. Only 10 of the lower ones were converged saddles that lead to the products, and those were at most 0.5 eV lower.", "As a test of the program alone, VASP made r²SCAN+rVV10 single points on the same structures for 1099 steps of smaller fragments without spin. Its barriers differed from our DFT code's by a mean 0.004 eV (0.6% of their mean size), and by at most 0.03."], "outcome": "The top is a saddle that was converged on DFT's forces, with a negative curvature along its mode. DFT relaxations from its two sides gave the structures before and after it. Those could stop at 0.05 eV/Å, so either may be a shelf and no true minimum.", "top_above_the_reactants_eV": {"rev-vdW-DF2": 0.05, "r²SCAN+rVV10": 0.03, "optB88-vdW": 0.06, "RPBE": 0.04, "range": "0.03 eV, of values near zero (0.03 eV without RPBE)"}, "reaction_energy_eV": {"rev-vdW-DF2": -0.23, "r²SCAN+rVV10": -0.3, "optB88-vdW": -0.19, "RPBE": -0.25, "range": "0.11 eV, 45% of their mean size (0.11 eV without RPBE)", "signs": "agree"}, "rates": {"about": "By transition-state theory, at kT/h over the highest in free energy of the top and the two sides, with no tunnelling, diffusion or count of equivalent paths. Where two fragments meet, a constant is per site, and is to be multiplied by both coverages. The adsorbate's atoms vibrate harmonically on a rigid slab, with imaginary modes and those under 50 cm⁻¹ raised to that, which understates the entropy of what is loosely bound.", "°C": [200, 300, 400], "forward": {"rev-vdW-DF2_zero_point_change_to_the_top_eV": -0.05, "rev-vdW-DF2_prefactor_over_the_top_at_300_°C_per_s": "7.1e+12", "log10_rate_constant_per_s": {"rev-vdW-DF2": [12.9, 12.9, 12.9], "r²SCAN+rVV10": [13.0, 13.0, 13.0], "optB88-vdW": [12.7, 12.7, 12.8], "RPBE": [12.9, 12.9, 12.9], "range": [0.3, 0.3, 0.2], "range_without_RPBE": [0.3, 0.3, 0.2]}}, "backward": {"rev-vdW-DF2_zero_point_change_to_the_top_eV": -0.02, "rev-vdW-DF2_prefactor_over_the_top_at_300_°C_per_s": "6.1e+12", "log10_rate_constant_per_s": {"rev-vdW-DF2": [10.0, 10.6, 10.9], "r²SCAN+rVV10": [9.4, 10.0, 10.5], "optB88-vdW": [10.3, 10.8, 11.1], "RPBE": [9.8, 10.4, 10.8], "range": [0.9, 0.8, 0.6], "range_without_RPBE": [0.9, 0.8, 0.6]}}}, "in_rev-vdW-DF2": {"apart": {"AlH3Br*": "Al to 3 W; H to 1 W (×3)", "AlH2Br*": "Al to 3 W; H to 1 W (×2)", "H*": "H to 3 W"}, "along_the_path": {"before": {"eV_against_the_top_on_the_structures_mesh": -0.05, "parting_Al1–H5_Å": 1.81, "bonded": "Al to 3 W; H to 1 W (×3)"}, "top": {"eV_against_the_top_on_the_structures_mesh": 0.0, "parting_Al1–H5_Å": 1.93, "bonded": "Al to 3 W; H to 1 W (×3)"}, "after": {"eV_against_the_top_on_the_structures_mesh": -0.19, "parting_Al1–H5_Å": 2.92, "bonded": "Al to 3 W; H to 1 W (×2); H to 3 W"}}, "at_the_top": {"bonds_to_the_slab_Å": {"Al1–W(s)": [2.66, 2.7, 2.74], "H3–W(s)": [1.81], "H4–W(s)": [1.83], "H5–W(s)": [1.83]}, "own_bonds_Å": {"Al1–Br2": 2.27, "Al1–H3": 1.88, "Al1–H4": 1.8, "Al1–H5": 1.93}, "bader_charge_e": -0.43, "bader_charges_e": {"Al1": 2.03, "Br2": -0.76, "H3": -0.55, "H4": -0.6, "H5": -0.56}, "work_function_eV": {"clean": 5.02, "with_it": 5.41}, "d_band_centre_of_the_bonded_atoms_when_clean_eV": 0.0, "largest_move_of_a_slab_atom_Å": 0.09, "wavenumbers_cm-1": "280i 34 39 132 192 195 332 459 474 700 786 1079 1536 1564 1589", "structure_Å": "Al1 0.00 0.00 2.15; Br2 0.02 -0.24 4.40; H3 -1.43 1.19 1.89; H4 1.55 0.88 1.87; H5 0.37 -1.83 1.67; W(s) -0.41 -1.63 0.04; W(s) -1.36 0.99 0.09; W(s) 1.45 0.99 0.05"}}, "run_times": ["a search for a fragment's poses with the learned potential PET-MAD (69 atoms): 151 s on 16 vCPUs (Intel Xeon).", "a search for a step's saddles with the learned potential PET-MAD (69 atoms): 386 s on 16 vCPUs (AMD EPYC).", "rev-vdW-DF2 search for a saddle and its ends in our DFT code, with the learned potential PET-MAD choosing the steps (69 atoms): 947 s on 16 vCPUs (Intel Xeon).", "rev-vdW-DF2 relaxation of a slab in our DFT code (64 atoms): 78 s on 16 vCPUs (Intel Xeon).", "rev-vdW-DF2 single point on a slab in our DFT code, with a search for lower electronic states, 3 runs (64 to 69 atoms): 122 to 322 s each on 16 vCPUs (AMD EPYC, Intel Xeon).", "r²SCAN+rVV10 single point on a slab in our DFT code, with a search for lower electronic states, 2 runs (64 to 69 atoms): 151 to 244 s each on 16 vCPUs (AMD EPYC, Intel Xeon).", "optB88-vdW single point on a slab in our DFT code, with a search for lower electronic states, 2 runs (64 to 69 atoms): 45 to 54 s each on 16 vCPUs (AMD EPYC).", "RPBE single point on a slab in our DFT code, with a search for lower electronic states, 2 runs (64 to 69 atoms): 29 to 46 s each on 16 vCPUs (AMD EPYC).", "searches for saddles and their ends with a learned potential, and not DFT (69 atoms): 10 s on one shared H100.", "rev-vdW-DF2 force constants of an adsorbate by finite differences in our DFT code (69 atoms): 831 s on 16 vCPUs (AMD EPYC)."]}